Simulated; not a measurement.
{"series": "Loss of a proton from Au(III) with 1 × L, at a net charge of +1", "what_changes": "the ligand L", "about": "These values are gathered from the members' own records, and the series may have further members that aren't given here. A pair of members is compared in the methods that have both. The methods disagree on it if two put it in opposite orders, each by more than any stated margin, and it's otherwise too close to tell if one is within that margin. Signs are counted likewise. A percentage is null where the mean size is within the margin. Agreement between methods doesn't show that they're right.", "quantities": [{"quantity": "pKa, with 12 outer waters", "methods_and_checks": ["Single points in def2-TZVPD and SMD water, with any CCSD(T) in a local approximation (DLPNO) and near its basis limit, on B3LYP-D4's structures and vibrations of the lowest forms that a learned potential proposed, at 25 °C. Any CCSD(T) has ωB97M-V's outer waters. All methods share their arrangements, which scatter by about 6 kJ/mol a solute, so small differences between members may be chance. Against 183 pKa values of complexes and oxoacids that were measured, or follow from measured constants, ωB97M-V's values with 12 outer waters were 1.6 powers of ten off on average (26% of their mean size), with a mean error of −0.3. The other methods' average misses were: PBE0-D3(BJ) 2.2, r²SCAN-D4 2.6, CCSD(T) 2.1 (on 81). Between like-charged cases that differ only in the ion or the ligand, the 1548 changes were off by 55% of their measured mean size, and 90% of the 1221 of a power of ten or more had the right sign. Within one oxidation state, the 563 changes were off by 80% of their measured mean size, and 85% of the 362 of a power of ten or more had the right sign. The check of ωB97M-V, whose marks were 2 powers of ten, 50% and 85%, was missed. "], "members": [{"member": "malonate", "note": "[Au(C₃H₃O₄)(OH)(H₂O)₂]⁺ ⇌ [Au(C₃H₂O₄)(OH)(H₂O)] + H₂O + H⁺.", "ωB97M-V": 1.2, "PBE0-D3(BJ)": -0.3, "r²SCAN-D4": -0.4, "CCSD(T)": 0.2}, {"member": "oxalate", "note": "[Au(C₂O₄)(H₂O)₂]⁺ ⇌ [Au(C₂O₄)(OH)(H₂O)] + H⁺.", "ωB97M-V": -2.5, "PBE0-D3(BJ)": -1.7, "r²SCAN-D4": -2.5, "CCSD(T)": -1.1}, {"member": "sulfate", "note": "[Au(SO₄)(H₂O)₃]⁺ ⇌ [Au(SO₄)(OH)(H₂O)₂] + H⁺.", "ωB97M-V": -1.7, "PBE0-D3(BJ)": -1.6, "r²SCAN-D4": -2.2}], "agreement": {"margin": 0.5, "all methods": {"on_each_member's_sign": {"agree": 2, "disagree": 0, "too_close_to_tell": 1}, "on_each_pair's_order": {"agree": 2, "disagree": 0, "too_close_to_tell": 1}}, "PBE0-D3(BJ) against ωB97M-V": {"on_each_member's_sign": {"agree": 2, "disagree": 0, "too_close_to_tell": 1}, "on_each_pair's_order": {"agree": 2, "disagree": 0, "too_close_to_tell": 1}, "mean_difference": -0.2, "mean_absolute_difference_as_percent_of_the_mean_size": 44.4, "mean_absolute_difference_in_changes_between_members_as_percent_of_their_mean_size": 62.2}, "r²SCAN-D4 against ωB97M-V": {"on_each_member's_sign": {"agree": 2, "disagree": 0, "too_close_to_tell": 1}, "on_each_pair's_order": {"agree": 2, "disagree": 0, "too_close_to_tell": 1}, "mean_difference": -0.7, "mean_absolute_difference_as_percent_of_the_mean_size": 38.9, "mean_absolute_difference_in_changes_between_members_as_percent_of_their_mean_size": 43.2}, "CCSD(T) against ωB97M-V": {"on_each_member's_sign": {"agree": 1, "disagree": 0, "too_close_to_tell": 1}, "on_each_pair's_order": {"agree": 1, "disagree": 0}, "mean_difference": 0.2, "mean_absolute_difference_as_percent_of_the_mean_size": 64.9, "mean_absolute_difference_in_changes_between_members_as_percent_of_their_mean_size": 64.9}}}, {"quantity": "pKa, with no outer waters", "methods_and_checks": ["Single points in def2-TZVPD and SMD water, with any CCSD(T) in a local approximation (DLPNO) and near its basis limit, on B3LYP-D4's structures and vibrations of the lowest forms that a learned potential proposed, at 25 °C. Each species' form was chosen by ωB97M-V, allowing for outer waters, and so needn't be its lowest without them, or in another method. Against 184 pKa values of complexes and oxoacids that were measured, or follow from measured constants, ωB97M-V's values with no outer waters were 3.7 powers of ten off on average (61% of their mean size), with a mean error of −1.6. The other methods' average misses were: PBE0-D3(BJ) 3.7, r²SCAN-D4 3.6, LC-ωPBE-D3(BJ) 3.8, CCSD(T) 4.3 (on 98). Between like-charged cases that differ only in the ion or the ligand, the 1583 changes were off by 91% of their measured mean size, and 87% of the 1256 of a power of ten or more had the right sign. Within one oxidation state, the 564 changes were off by 118% of their measured mean size, and 85% of the 363 of a power of ten or more had the right sign. The check of ωB97M-V, whose marks were 2 powers of ten, 50% and 85%, was missed. "], "members": [{"member": "malonate", "note": "[Au(C₃H₃O₄)(OH)(H₂O)₂]⁺ ⇌ [Au(C₃H₂O₄)(OH)(H₂O)] + H₂O + H⁺.", "ωB97M-V": -8.1, "PBE0-D3(BJ)": -6.6, "r²SCAN-D4": -7.9, "LC-ωPBE-D3(BJ)": -6.5, "CCSD(T)": -7.4}, {"member": "oxalate", "note": "[Au(C₂O₄)(H₂O)₂]⁺ ⇌ [Au(C₂O₄)(OH)(H₂O)] + H⁺.", "ωB97M-V": -9.5, "PBE0-D3(BJ)": -7.2, "r²SCAN-D4": -8.0, "LC-ωPBE-D3(BJ)": -7.1, "CCSD(T)": -6.5}, {"member": "sulfate", "note": "[Au(HSO₄)(OH)(H₂O)₂]⁺ ⇌ [Au(SO₄)(OH)(H₂O)₂] + H⁺.", "ωB97M-V": -11.0, "PBE0-D3(BJ)": -8.9, "r²SCAN-D4": -10.2, "LC-ωPBE-D3(BJ)": -8.5, "CCSD(T)": -9.6}], "agreement": {"margin": 0.5, "all methods": {"on_each_member's_sign": {"agree": 3, "disagree": 0}, "on_each_pair's_order": {"agree": 2, "disagree": 1}}, "PBE0-D3(BJ) against ωB97M-V": {"on_each_member's_sign": {"agree": 3, "disagree": 0}, "on_each_pair's_order": {"agree": 3, "disagree": 0}, "mean_difference": 1.97, "mean_absolute_difference_as_percent_of_the_mean_size": 20.6, "mean_absolute_difference_in_changes_between_members_as_percent_of_their_mean_size": 27.6}, "r²SCAN-D4 against ωB97M-V": {"on_each_member's_sign": {"agree": 3, "disagree": 0}, "on_each_pair's_order": {"agree": 2, "disagree": 0, "too_close_to_tell": 1}, "mean_difference": 0.833, "mean_absolute_difference_as_percent_of_the_mean_size": 8.7, "mean_absolute_difference_in_changes_between_members_as_percent_of_their_mean_size": 44.8}, "LC-ωPBE-D3(BJ) against ωB97M-V": {"on_each_member's_sign": {"agree": 3, "disagree": 0}, "on_each_pair's_order": {"agree": 3, "disagree": 0}, "mean_difference": 2.17, "mean_absolute_difference_as_percent_of_the_mean_size": 22.7, "mean_absolute_difference_in_changes_between_members_as_percent_of_their_mean_size": 31.0}, "CCSD(T) against ωB97M-V": {"on_each_member's_sign": {"agree": 3, "disagree": 0}, "on_each_pair's_order": {"agree": 2, "disagree": 1}, "mean_difference": 1.7, "mean_absolute_difference_as_percent_of_the_mean_size": 17.8, "mean_absolute_difference_in_changes_between_members_as_percent_of_their_mean_size": 79.3}}}]}